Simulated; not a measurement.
{"formula": "GeO2", "space_group": "P4_2/mnm", "property": "a dopant's or impurity's charge states, levels and formation energy", "of": {"defect": "Ba on Ge's site"}, "series": ["Guests on Ge's site in GeO2 (P4_2/mnm)", "Ba on Ge's site in different crystals"], "results": {"r²SCAN": {"method": {"name": "r²SCAN supercell at one k-point, searched from several starting structures in PBEsol, corrected for its size, and set against HSE06's band edges, with the energies of the states that are stable or nearly so from a larger supercell of 234 atoms", "program": "VASP 6.6.1 for the supercells and the alignment of the band edges, and our DFT code for the host's permittivities, gap in HSE06 and competing phases, with our own scripts for the search, the relaxations and the size correction", "known_error": "As it's run here, against 16 measured levels of s and p elements on a site (12 in Si or Ge), this method was 0.09 eV off on average, or 7% of the gap (34% at worst), where guessing mid-gap is 31% off. That passed our mark. It gave no value for 2 more. The tests of the method as it's run here weren't blind: the calculation, and our rules for which values count, were refined after results on those cases had been seen, though nothing was fitted to them. Formation energies were checked only for 8 interstitial 3d metals in Si, and were 0.43 eV (16%) from measured ones on average, and mostly too low.", "formation_energies": "They are VASP's, all lowered by 0.42 eV, which is our DFT code's difference from it on single points at a charge of −1, each with its own elements. That is because VASP's PAW files here are lighter. At a charge of +1 the shifted energy still lies about 0.10 eV below our DFT code's. The codes' difference can change with the guest's valence and bonds, so at another charge most of that shift may not apply."}, "values": {"host_band_gap_in_HSE06_eV": 3.76, "stable_charges": [0, -1, -2], "further_charges_may_be_stable": true, "transition_levels": [{"charges": "0/-1", "above_valence_band_eV": 1.42, "below_conduction_band_eV": 2.34}, {"charges": "-1/-2", "above_valence_band_eV": 2.31, "below_conduction_band_eV": 1.44}], "formation_energy_with_fermi_level_at_valence_band_top_eV": {"0": 10.79, "-1": 12.21, "-2": 14.52}, "formation_energy_with_fermi_level_in_mid_gap_eV": 10.33, "growth_for_these_energies": {"favours_the_defect": "most", "chemical_potentials_from_elements_at_0_K_eV": {"Ba": -6.43, "Ge": -3.25}, "in_equilibrium_with": ["O₂ gas at 1000 K and 1 bar", "solid BaGe₄O₉ from the Materials Project"]}, "unpaired_electrons": {"0": 0, "-1": 1, "-2": 0}, "capture_of_a_carrier": {"charge_before": -2, "captures": "hole", "zero_phonon_line_eV": 2.31, "relaxation_energy_eV": 0.82, "mean_phonon_energy_meV": null, "huang_rhys_factor": null, "classical_barrier_to_nonradiative_capture_eV": 0.68, "emission_peak_if_radiative_eV": 1.49, "emission_width_at_300_K_eV": null}}, "bader_charges": {"method": "Bader's partition of r²SCAN's density in our DFT code, on VASP's structures and spins, in units of e. They are usually much smaller than formal charges.", "by_the_cell's_charge": {"+1": {"guest": 1.88, "atom_that_it_replaces": 2.61, "nearest_neighbours": [{"element": "O", "count": 6, "mean_charge": -1.14, "in_the_perfect_crystal": -1.3}]}, "0": {"guest": 1.84, "atom_that_it_replaces": 2.61, "nearest_neighbours": [{"element": "O", "count": 6, "mean_charge": -1.19, "in_the_perfect_crystal": -1.3}]}, "−1": {"guest": 1.64, "atom_that_it_replaces": 2.61, "nearest_neighbours": [{"element": "O", "count": 6, "mean_charge": -1.25, "in_the_perfect_crystal": -1.3}]}, "−2": {"guest": 1.51, "atom_that_it_replaces": 2.61, "nearest_neighbours": [{"element": "O", "count": 6, "mean_charge": -1.32, "in_the_perfect_crystal": -1.3}]}}}, "second_code": {"method": "Our DFT code repeated the stable states in r²SCAN as single points on VASP's structures and spins, with its own PAW files and its own energies of the elements. It then searched each for a lower electronic state, with the spin free and the atoms held. The structures, the band edges, any change in a larger supercell and any hydrogen-like estimate are taken from the first calculation, so those aren't checked.", "levels_above_valence_band": {"(0/−1)": {"VASP_eV": 1.42, "dft_eV": 1.36, "difference_as_percent_of_the_gap": -1.6}, "(−1/−2)": {"VASP_eV": 2.31, "dft_eV": 2.28, "difference_as_percent_of_the_gap": -0.9}}, "formation_energy_from_the_elements_in_mid_gap": {"VASP_eV": 7.57, "dft_eV": 7.15, "difference_as_percent": -5.6}, "search_by_charge": {"+1": "It found no state more than 0.05 eV lower.", "0": "It found no state more than 0.05 eV lower.", "−1": "It found no state more than 0.05 eV lower.", "−2": "It found no state more than 0.05 eV lower."}}, "g0w0": {"method": "Our DFT code ran G₀W₀ from r²SCAN, without spin–orbit coupling, on the host's own cell, with a k-mesh of 5×3×3, and on the defect's closed shells, with the supercell's 96 sites and one k-point. A closed shell's quasiparticle gives the level with the atoms held, and our own code corrects that for the cell's size, taking its charge as a point. VASP's energy of the relaxation that follows is added where an electron leaves, and subtracted where one arrives. A level that takes several electrons at once is the mean of its steps. These levels weren't converged in the cell's size or checked against measurements, and a d or f level can depend strongly on the functional from which G₀W₀ starts.", "host's_gap_eV": 4.47, "levels": {"(0/−1)": {"r²SCAN's_level_as_percent_of_HSE06's_gap": 38, "G₀W₀'s_level_above_its_valence_band_eV": 1.38, "as_percent_of_its_gap": 31, "steps": [{"from_charge": 0, "to_charge": -1, "G₀W₀'s_level_with_the_atoms_held_eV": 2.42, "r²SCAN's_relaxation_energy_eV": 0.9, "change_in_a_larger_supercell_eV": -0.13}]}, "(−1/−2)": {"r²SCAN's_level_as_percent_of_HSE06's_gap": 62, "G₀W₀'s_level_above_its_valence_band_eV": 2.15, "as_percent_of_its_gap": 48, "steps": [{"from_charge": -2, "to_charge": -1, "G₀W₀'s_level_with_the_atoms_held_eV": 1.39, "r²SCAN's_relaxation_energy_eV": 0.82, "change_in_a_larger_supercell_eV": -0.06}]}}}}, "HSE06": {"method": {"name": "HSE06 supercell at one k-point, with the atoms relaxed from where r²SCAN left them after a search in PBEsol, and also from where the other hybrid did, and from its own state with a further hole, and corrected for its size, with r²SCAN's changes of energy in a larger supercell of 234 atoms", "program": "Our DFT code, after the semilocal runs in VASP 6.6.1, with our own scripts for the search, the relaxations and the size correction", "known_error": "As it's run here, against 18 measured levels of s and p elements on a site (13 in Si or Ge), this method was 0.08 eV off on average, or 9% of the gap (36% at worst), and mostly too high, where guessing mid-gap is 32% off. That passed our mark. The tests of the method as it's run here weren't blind: the calculation, and our rules for which values count, were refined after results on those cases had been seen, though nothing was fitted to them."}, "values": {"host_band_gap_eV": 3.78, "stable_charges": [1, 0, -1, -2], "transition_levels": [{"charges": "+1/0", "above_valence_band_eV": 0.33, "below_conduction_band_eV": 3.45}, {"charges": "0/-1", "above_valence_band_eV": 1.06, "below_conduction_band_eV": 2.72}, {"charges": "-1/-2", "above_valence_band_eV": 1.9, "below_conduction_band_eV": 1.88}], "capture_of_a_carrier": {"charge_before": -2, "captures": "hole", "zero_phonon_line_eV": 1.9, "relaxation_energy_eV": 0.92, "mean_phonon_energy_meV": 57, "huang_rhys_factor": 16.0, "classical_barrier_to_nonradiative_capture_eV": 0.26, "emission_peak_if_radiative_eV": 0.98, "emission_width_at_300_K_eV": 0.6}}}, "DD-RSH-CAM": {"method": {"name": "DD-RSH-CAM supercell at one k-point, with the atoms relaxed from where r²SCAN left them after a search in PBEsol, and also from where the other hybrid did, and corrected for its size, with r²SCAN's changes of energy in a larger supercell of 234 atoms", "program": "Our DFT code, after the semilocal runs in VASP 6.6.1, with our own scripts for the search, the relaxations and the size correction", "known_error": "As it's run here, against 16 measured levels of s and p elements on a site (13 in Si or Ge), this method was 0.10 eV off on average, or 10% of the gap (42% at worst), and mostly too high, where guessing mid-gap is 31% off. That passed our mark. It gave no value for 2 more. The tests of the method as it's run here weren't blind: the calculation, and our rules for which values count, were refined after results on those cases had been seen, though nothing was fitted to them."}, "values": {"host_band_gap_eV": 5.19, "stable_charges": [1, 0, -1, -2], "transition_levels": [{"charges": "+1/0", "above_valence_band_eV": 1.28, "below_conduction_band_eV": 3.91}, {"charges": "0/-1", "above_valence_band_eV": 2.19, "below_conduction_band_eV": 3.0}, {"charges": "-1/-2", "above_valence_band_eV": 2.83, "below_conduction_band_eV": 2.36}], "capture_of_a_carrier": {"charge_before": -2, "captures": "hole", "zero_phonon_line_eV": 2.83, "relaxation_energy_eV": 1.13, "mean_phonon_energy_meV": 57, "huang_rhys_factor": 19.7, "classical_barrier_to_nonradiative_capture_eV": 0.64, "emission_peak_if_radiative_eV": 1.7, "emission_width_at_300_K_eV": 0.67}}}}, "agreement": "The functionals r²SCAN, HSE06 and DD-RSH-CAM agree that this defect can turn negative (an acceptor level), but not on whether it can also turn positive (a donor level): in r²SCAN it is stable at a charge of 0, −1 and −2; in HSE06 and DD-RSH-CAM at +1, 0, −1 and −2. A level counts here however deep it is, and needn't dope the crystal. In r²SCAN a state at a disputed charge isn't counted, so that difference may not be real. Further charges may be stable in r²SCAN. Of the levels that can be compared, (+1/0) differs most: HSE06 and DD-RSH-CAM put it 9% and 25% of the way up their gaps, and differ by 16% of the gap. These results aren't independent: the hybrids start from r²SCAN's structures and spins, from each other's, or from their own with a further hole, and try no other charge, and r²SCAN takes HSE06's band edges.", "formation_energy_from_the_elements_in_mid_gap": {"about": "The guest comes from its element at 0 K, and any atom that it replaces returns to its own, so no compound limits their chemical potentials. The Fermi level is in the middle of HSE06's gap, and each method has its own lowest charge there. The elements have r²SCAN's structures and magnetic orders in each method, but for weak moments and moves worth under 0.05 eV, and any change that r²SCAN found in a larger supercell is added in each, unless the notes on HSE06 say otherwise. Unless it's noted otherwise, the r²SCAN and rev-vdW-DF2 values are VASP's, shifted by our DFT code's difference from it on single points in r²SCAN. The HSE06 value comes from the same code and supercells as its levels, with no dispersion forces. The rev-vdW-DF2 value comes from single points in VASP on r²SCAN's structures and spins, at each charge within 0.5 eV of the lowest in r²SCAN. HSE06's and rev-vdW-DF2's formation energies haven't been checked against measurements. The shift of VASP's values is 0.42 eV downwards.", "r²SCAN": {"program": "VASP, shifted towards our DFT code", "charge": -1, "energy_eV": 7.15}, "HSE06": {"program": "our DFT code", "charge": -1, "energy_eV": 7.32, "by_charge_with_fermi_level_at_valence_band_top_eV": {"+1": 7.82, "0": 8.15, "−1": 9.21, "−2": 11.11}}, "rev-vdW-DF2": {"program": "VASP, shifted towards our DFT code", "charge": -1, "energy_eV": 7.02}, "agreement": {"on_the_sign": "they agree", "spread_eV": 0.3, "spread_as_percent_of_the_mean_size": 4}}, "explaining_quantities": {"about": "These are for the first supercell, and the charges that came out stable, except those whose energy is only an estimate. Each functional relaxes from the last one's structure, and stops once it's predicted to gain under 8 meV more (16 in r²SCAN, after its first step), so distances may be a few hundredths of an Å off its own minimum, or still the last one's. One k-point can split bonds that should be equal, by as much as 6% for a soft centre in a narrow gap, and so a splitting of that size doesn't show a real distortion. A guest's move off its site may be false too. Orbitals are Kohn–Sham ones at the supercell's one k-point, which misses the band edges, and count from that functional's own valence-band top with no correction for the cell's charge, so they aren't transition levels. The nearest atoms needn't all be bonded.", "host_band_edges_on_r²SCAN's_structure_with_the_mean_potentials_aligned": {"r²SCAN": {"valence_band_top_eV": 0.0, "conduction_band_bottom_eV": 2.48}, "HSE06": {"valence_band_top_eV": -0.94, "conduction_band_bottom_eV": 2.82}}, "host_static_permittivity_in_r²SCAN_principal_values": [10.5, 14.3, 14.3], "r²SCAN": {"moments_and_shares": "within VASP's atomic spheres", "nearest_atoms_of_the_replaced_atom_Å": {"O": [1.88, 1.88, 1.88, 1.88, 1.9, 1.9]}, "by_charge": {"+1": {"is_settled": false, "nearest_atoms_Å": {"O": [2.05, 2.05, 2.25, 2.25, 2.39, 2.39]}, "guest_off_its_site_Å": 0.57, "largest_move_of_a_host_atom_Å": 0.54, "the_cell's_moment_μB": 1, "moment_on_the_guest_μB": 0.06, "highest_filled_orbital": {"eV": -0.21, "percent_on_the_guest": 0}, "lowest_empty_orbital": {"eV": -0.04, "percent_on_the_guest": 8}}, "0": {"nearest_atoms_Å": {"O": [2.05, 2.06, 2.26, 2.26, 2.4, 2.4]}, "guest_off_its_site_Å": 0.58, "largest_move_of_a_host_atom_Å": 0.57, "the_cell's_moment_μB": 0, "highest_filled_orbital": {"eV": -0.05, "percent_on_the_guest": 7}, "lowest_empty_orbital": {"eV": 0.78, "percent_on_the_guest": 24}}, "-1": {"nearest_atoms_Å": {"O": [2.17, 2.17, 2.25, 2.32, 2.43, 2.43]}, "guest_off_its_site_Å": 0.57, "largest_move_of_a_host_atom_Å": 0.61, "the_cell's_moment_μB": 1, "moment_on_the_guest_μB": 0.15, "highest_filled_orbital": {"eV": 0.26, "percent_on_the_guest": 14}, "lowest_empty_orbital": {"eV": 1.19, "percent_on_the_guest": 20}}, "-2": {"nearest_atoms_Å": {"O": [2.21, 2.26, 2.27, 2.39, 2.45, 2.46, 2.72]}, "guest_off_its_site_Å": 0.6, "largest_move_of_a_host_atom_Å": 0.69, "the_cell's_moment_μB": 0, "highest_filled_orbital": {"eV": 0.88, "percent_on_the_guest": 15}, "lowest_empty_orbital": {"eV": 3.69, "percent_on_the_guest": 0}}}}, "HSE06": {"moments_and_shares": "Hirshfeld's and Voronoi's, in our DFT code", "nearest_atoms_of_the_replaced_atom_Å": {"O": [1.88, 1.88, 1.88, 1.88, 1.91, 1.91]}, "by_charge": {"+1": {"nearest_atoms_Å": {"O": [2.13, 2.14, 2.21, 2.22, 2.36, 2.36]}, "guest_off_its_site_Å": 0.45, "largest_move_of_a_host_atom_Å": 0.55, "the_cell's_moment_μB": 1, "moment_on_the_guest_μB": 0.15, "highest_filled_orbital": {"eV": -0.2, "percent_on_the_guest": 0}, "lowest_empty_orbital": {"eV": 0.97, "percent_on_the_guest": 15}}, "0": {"nearest_atoms_Å": {"O": [1.97, 1.97, 2.29, 2.29, 2.42, 2.43]}, "guest_off_its_site_Å": 0.64, "largest_move_of_a_host_atom_Å": 0.46, "the_cell's_moment_μB": 0, "highest_filled_orbital": {"eV": -0.04, "percent_on_the_guest": 7}, "lowest_empty_orbital": {"eV": 2.14, "percent_on_the_guest": 28}}, "-1": {"nearest_atoms_Å": {"O": [2.14, 2.14, 2.28, 2.3, 2.43, 2.43]}, "guest_off_its_site_Å": 0.55, "largest_move_of_a_host_atom_Å": 0.57, "the_cell's_moment_μB": 1, "moment_on_the_guest_μB": 0.2, "highest_filled_orbital": {"eV": 0.35, "percent_on_the_guest": 10}, "lowest_empty_orbital": {"eV": 2.31, "percent_on_the_guest": 21}}, "-2": {"nearest_atoms_Å": {"O": [2.22, 2.25, 2.25, 2.36, 2.45, 2.45]}, "guest_off_its_site_Å": 0.5, "largest_move_of_a_host_atom_Å": 0.64, "the_cell's_moment_μB": 0, "highest_filled_orbital": {"eV": 0.95, "percent_on_the_guest": 16}, "lowest_empty_orbital": {"eV": 5.01, "percent_on_the_guest": 0}}}}, "DD-RSH-CAM": {"moments_and_shares": "Hirshfeld's and Voronoi's, in our DFT code", "nearest_atoms_of_the_replaced_atom_Å": {"O": [1.87, 1.87, 1.87, 1.87, 1.92, 1.92]}, "by_charge": {"+1": {"nearest_atoms_Å": {"O": [2.19, 2.2, 2.24, 2.25, 2.36, 2.36]}, "guest_off_its_site_Å": 0.41, "largest_move_of_a_host_atom_Å": 0.59, "the_cell's_moment_μB": 1, "moment_on_the_guest_μB": 0.11, "highest_filled_orbital": {"eV": -0.15, "percent_on_the_guest": 1}, "lowest_empty_orbital": {"eV": 3.18, "percent_on_the_guest": 11}}, "0": {"nearest_atoms_Å": {"O": [2.17, 2.17, 2.28, 2.3, 2.41, 2.41]}, "guest_off_its_site_Å": 0.5, "largest_move_of_a_host_atom_Å": 0.58, "the_cell's_moment_μB": 0, "highest_filled_orbital": {"eV": 0.07, "percent_on_the_guest": 10}, "lowest_empty_orbital": {"eV": 4.14, "percent_on_the_guest": 14}}, "-1": {"nearest_atoms_Å": {"O": [2.16, 2.21, 2.29, 2.3, 2.42, 2.44]}, "guest_off_its_site_Å": 0.49, "largest_move_of_a_host_atom_Å": 0.62, "the_cell's_moment_μB": 1, "moment_on_the_guest_μB": 0.15, "highest_filled_orbital": {"eV": 0.52, "percent_on_the_guest": 16}, "lowest_empty_orbital": {"eV": 4.32, "percent_on_the_guest": 16}}, "-2": {"nearest_atoms_Å": {"O": [2.25, 2.26, 2.26, 2.33, 2.42, 2.42]}, "guest_off_its_site_Å": 0.37, "largest_move_of_a_host_atom_Å": 0.6, "the_cell's_moment_μB": 0, "highest_filled_orbital": {"eV": 1.08, "percent_on_the_guest": 17}, "lowest_empty_orbital": {"eV": 6.55, "percent_on_the_guest": 0}}}}}, "structure": {"host": {"relaxed_in": "r²SCAN", "relaxed_by": "our DFT code", "cell": {"a": 4.412, "c": 2.87}, "sites": [["Ge", "2a", 0, 0, 0], ["O", "4f", 0.3061, 0.3061, 0]], "starting_structure": "a measured one from the Crystallography Open Database"}, "defect_in_r²SCAN": {"supercell_vectors_Å": [[0.0, 8.823, -5.74], [8.823, 0.0, -5.74], [-8.823, 0.0, -5.74]], "the_16_nearest_atoms_from_the_guest_by_charge_Å": {"+1, not settled": [["O", 0.78, -0.4, -1.85], ["O", 0.38, -0.79, 1.86], ["O", 0.95, 2.03, -0.03], ["O", -2.03, -0.97, 0.03], ["O", -1.28, 1.27, -1.57], ["O", -1.28, 1.26, 1.57], ["O", 2.62, -0.96, 0.02], ["O", 0.95, -2.63, -0.01], ["Ge", -0.45, 0.48, -2.97], ["Ge", -0.49, 0.45, 2.97], ["Ge", 1.94, -1.94, -1.48], ["Ge", 1.93, -1.95, 1.48], ["O", 0.94, 1.74, 2.85], ["O", -1.75, -0.95, -2.85], ["Ge", 1.83, 2.67, 1.44], ["Ge", -2.68, -1.84, -1.44]], "0": [["O", 0.34, -0.81, 1.86], ["O", 0.8, -0.35, -1.86], ["O", -2.04, -0.97, 0.04], ["O", 0.96, 2.05, -0.05], ["O", -1.29, 1.28, 1.56], ["O", -1.29, 1.28, -1.57], ["O", 2.62, -0.95, 0.01], ["O", 0.95, -2.63, -0.02], ["Ge", -0.51, 0.45, 2.96], ["Ge", -0.46, 0.5, -2.96], ["Ge", 1.91, -1.94, 1.48], ["Ge", 1.93, -1.91, -1.49], ["O", 0.94, 1.74, 2.84], ["O", -1.75, -0.94, -2.85], ["Ge", 1.81, 2.69, 1.41], ["Ge", -2.69, -1.81, -1.42]], "-1": [["O", -0.41, 0.86, -1.95], ["O", -0.43, 0.83, 1.96], ["O", -0.89, -2.06, 0.01], ["O", 2.06, 1.06, 0.01], ["O", 1.37, -1.2, -1.6], ["O", 1.37, -1.2, 1.61], ["O", -2.55, 1.05, 0.0], ["O", -0.89, 2.74, 0.01], ["Ge", 0.54, -0.36, -2.95], ["Ge", 0.53, -0.36, 2.96], ["Ge", -1.83, 2.01, -1.49], ["Ge", -1.83, 2.01, 1.5], ["O", -0.88, -1.68, -2.86], ["O", -0.88, -1.69, 2.88], ["Ge", -1.76, -2.63, -1.43], ["Ge", -1.77, -2.63, 1.45]], "-2": [["O", -0.79, -2.06, 0.01], ["O", -0.23, 1.09, -1.96], ["O", -0.24, 1.08, 1.98], ["O", 2.08, 1.18, 0.01], ["O", 1.5, -1.08, -1.62], ["O", 1.49, -1.07, 1.64], ["O", -2.45, 1.19, 0.01], ["Ge", 0.61, -0.19, -2.91], ["Ge", 0.61, -0.19, 2.94], ["O", -0.79, 2.9, 0.01], ["Ge", -1.67, 2.12, -1.5], ["Ge", -1.67, 2.12, 1.52], ["O", -0.8, -1.55, -2.84], ["O", -0.8, -1.55, 2.86], ["Ge", -1.69, -2.54, -1.44], ["Ge", -1.69, -2.54, 1.46]]}}}, "notes": {"on all the methods": ["Charges from +2 to −2 were calculated, in a supercell of 96 atoms whose images lie 10.5 Å apart. There, at one mean-value k-point, away from Γ, VASP relaxed 59 defect structures with PBEsol, and then, with r²SCAN, the best at each charge that the defect held. A relaxation stops, often at its first step in the second functional, once it is predicted to gain under 4 meV more in the first or 8 meV in the second (16 after its first step), and that gain is counted. One that runs out of steps may have up to 50 meV left. The size correction (after Kumagai and Oba) uses a static permittivity of 10.5 to 14.3 by axis. Of the structures in PBEsol, 32 began from random distortions, at charges of +1, 0, −1 and −2, and three of these came to no usable end. Where PBEsol left other forms near the best there, the lowest few were relaxed in r²SCAN too. That stage found no clearly lower state that is counted.", "This Ba has no valence electron left to give once the defect's charge is −2, so at 0 the further holes are on the host's atoms.", "Only the nearest neighbours are listed, so longer bonds may be left out.", "Every value leaves out spin–orbit coupling, which in r²SCAN hardly changes the host's gap.", "The host was relaxed with its symmetry kept. On a coarser k-mesh that both codes took, VASP's gap with the supercell's PAW files differs from our DFT code's in HSE06 by −0.042 eV (−1.1%), and in DD-RSH-CAM by −0.134 eV (−2.6%). The conduction-band bottom is set by our DFT code's gap, so depths below it from VASP's cells would change by as much against VASP's own.", "DD-RSH-CAM's share of exact exchange comes from the electronic permittivity in r²SCAN, and wasn't made self-consistent. Fitted to the screening in the random-phase approximation on r²SCAN's bands, its inverse range is 1.53 Å⁻¹.", "The search can still miss a lower structure. In 91 settled defects of a random sample, twelve further random starting structures at each charge that they held lowered the least energy at some Fermi level by over 0.1 eV in 11, in r²SCAN's first supercell. The median of those falls was 0.4 eV (17% of the gap), and the largest 1.9 eV. Counting unstable charges too, 27 of 424 states fell by over 0.1 eV. This record's values include no such further random structures.", "To scale any error here, 0.1 eV is 2.7% of this crystal's gap in HSE06. The tests and other runs of ours that the methods' notes cite mostly used earlier builds of the programs."], "on r²SCAN": ["Aligned by the mean electrostatic potential, HSE06's valence-band top lies 0.94 eV below r²SCAN's, and its conduction-band bottom 0.34 eV above r²SCAN's, whose gap is 2.48 eV with the supercell's settings. Unless it is said below, a deep level stays put while those edges move, so its depth changes by that edge's shift.", "With r²SCAN, VASP also relaxed the states that are stable or nearly so in a larger supercell, of 234 atoms whose images lie 13.5 Å apart, and corrected them likewise. That changed their energies by −0.27 eV at 0, −0.40 eV at −1, −0.38 eV at −1 with the hole trapped, −0.38 eV at −1 with the hole trapped in another way and −0.45 eV at −2. One more state was run in that cell, but at a charge of +1, a carrier that was held in the first cell didn't stay localised there by our test, which can be too strict, so its energy is less sure. The results include those changes, while the structures and the relaxation that follows a capture are the first cell's. Any other charge takes the change of the nearest one that was repeated without a trapped carrier. Counting from the valence-band top, the first cell alone gave (+1/0) at 0.79 eV; (0/−1) at 1.55 eV; (−1/−2) at 2.37 eV. Not all of that is settled. A still larger cell might move (0/−1) and the formation energy by up to as much again, either way.", "It isn't clear whether one of its orbitals shifts with a band edge from r²SCAN to HSE06, which leaves its donor level (between 2.96 and 3.76 eV below the conduction-band bottom) unsettled.", "At a charge of −2, it has 6 O at 2.21 to 2.46 Å, where Ge had 6 O at 1.88 to 1.91 Å, and lies 0.6 Å off the site. At a charge of −1, with one unpaired electron and 73% of the atoms' spin on two O and one Ba, it has 6 O at 2.17 to 2.43 Å, where Ge had 6 O at 1.88 to 1.91 Å, and lies 0.6 Å off the site. At a charge of 0, it has 6 O at 2.05 to 2.40 Å, where Ge had 6 O at 1.88 to 1.91 Å, and lies 0.6 Å off the site. At a charge of +1, with one unpaired electron and 36% of the atoms' spin on two O, it has 6 O at 2.05 to 2.39 Å, where Ge had 6 O at 1.88 to 1.91 Å, and lies 0.6 Å off the site.", "At a charge of −2 the defect can capture a hole from the valence-band top, which frees 2.31 eV. The atoms then move, by 2.7 amu^½ Å in mass-weighted distance, and give 0.82 eV to phonons, so the emission peaks at 1.49 eV. Of that relaxation, 0.32 eV is the correction for the cell's size, mostly for the ions' polarisation beyond it. The motion and its forces are only those within the cell. The two states' parabolas cross 0.68 eV up, which is the classical barrier to capture without light. Any error in HSE06's gap passes into these energies. With the atoms held, the captured hole's level lies near its band as the supercell's own run has that, which needn't be at the edge from which these energies count. So it may be mixed with that band's states, which would weaken the forces, and the phonons' energy, the Huang–Rhys factor and any emission's width aren't settled. In our tests of an earlier version of this method in GaN, emission peaks were 0.15 to 0.9 eV too low, or 4 to 26% of its gap.", "The energy at a charge of +1 turns on whether one of its orbitals shifts with a band edge from r²SCAN to HSE06, so neither that nor its levels are settled. Whether a charge more positive than 0 is stable isn't known, since that turns on an energy that this method can't give.", "These numbers aren't settled, and are only for information. With the Fermi level at the valence-band top, the formation energy came out at 11.42 eV at a charge of +2 and 9.99 eV at +1. Counted from the valence-band top, the runs put the level (+1/0) at 0.80 eV.", "O₂ is taken as no richer than at 1000 K and 1 bar, and all else is at 0 K.", "HSE06 often makes so wide a gap too narrow, by a few tenths of an eV or, in the widest, by over 2 eV, so levels may lie further from one edge or both than is given, and one just inside the true gap may be missed. The edges' error also passes into the formation energies of charged states, and of those with a shallow or localised carrier.", "The chemical potentials rest on energies at 0 K in r²SCAN, by our DFT code, of the elements, the host and any competing phases, each relaxed within its symmetry and searched for lower magnetic states in small cells. Those phases were picked from lists of known and predicted crystals by earlier calculations and learned potentials' estimates, so one may have been missed. Unmeasured cells that seem to be only the host with a little of the guest weren't counted.", "Between the charges +1 and 0 this Ba's Bader charge changes by only 0.04 e, so the carriers that make that difference probably lie mostly on the host's atoms."], "on HSE06": ["Our DFT code then relaxed the perfect cell and nine of the defect's structures in HSE06, on the same lattice. The perfect cell's atoms moved by up to 0.01 Å, which gained 0.04 eV, and the defect's structures were given the same moves beforehand. The valence-band top and the gap of 3.78 eV are HSE06's by our DFT code for the crystal's own cell, whose atoms were relaxed likewise, but on a k-mesh and with its symmetry kept. That widened the gap by 0.02 eV.", "At each structure's end our DFT code searched for a lower electronic state, with the net spin free. The atoms were held in that search, so it can miss a state that is lower only once they have moved. At a charge of +2 it found a state 0.26 eV lower, with a net moment of 0.0 μB, which isn't counted, since a carrier is in a band or a wide orbital there, which gains too much by exchange with itself in so small a cell.", "At a charge of 0 the defect was also relaxed from the structure and spin that it first had in DD-RSH-CAM, which gave no clearly lower state that it holds tightly. At a charge of 0 the defect was also relaxed from this hybrid's state at a charge of −1, with a further hole put on another O nearby, which gave no clearly lower state with that hole trapped.", "With r²SCAN, VASP also relaxed the states that are stable or nearly so in a larger supercell, of 234 atoms whose images lie 13.5 Å apart, and corrected them likewise. That changed their energies by −0.27 eV at 0, −0.40 eV at −1 and −0.45 eV at −2. One more state was run in that cell, but at a charge of +1, a carrier that was held in the first cell didn't stay localised there by our test, which can be too strict, so its energy is less sure. HSE06 wasn't run in that cell, and its energies at those charges are given the same changes. A still larger cell might move a level by up to as much again, either way. Any other charge takes the change of the nearest one that was repeated without a trapped carrier. Where its own hole is spread and not trapped, that state takes the change of the one without it.", "As the Fermi level rises through the gap, the defect's charge goes from +1 to 0, then −1, then −2. (+1/0) lies 0.33 eV above the valence-band top and 3.45 eV below the conduction-band bottom. (0/−1) lies 1.06 eV above the valence-band top and 2.72 eV below the conduction-band bottom. (−1/−2) lies 1.90 eV above the valence-band top and 1.88 eV below the conduction-band bottom.", "Counting from the valence-band top, the study from r²SCAN's energies, in HSE06's gap of 3.76 eV on r²SCAN's structure, has (+1/0) at 0.79 eV; (0/−1) at 1.42 eV; (−1/−2) at 2.31 eV. Not all of that study's levels are settled.", "At a charge of −2, it has 6 O at 2.22 to 2.45 Å, where Ge had 6 O at 1.87 to 1.92 Å, and lies 0.5 Å off the site. At a charge of −1, with one unpaired electron and 78% of the atoms' spin on two O and one Ba, it has 6 O at 2.14 to 2.43 Å, where Ge had 6 O at 1.87 to 1.92 Å, and lies 0.6 Å off the site. At a charge of 0, it has 4 O at 1.97 to 2.29 Å, where Ge had 6 O at 1.87 to 1.92 Å (of which 2 O are now 2.43 Å away), and lies 0.6 Å off the site. At a charge of +1, with one unpaired electron and 70% of the atoms' spin on four O, it has 6 O at 2.13 to 2.36 Å, where Ge had 6 O at 1.87 to 1.92 Å, and lies 0.5 Å off the site.", "The defect's own relaxation in HSE06 gained 0.20 eV at +2, 0.21 eV at +1, 0.17 eV at 0, 0.05 eV at −1 and 0.12 eV at −2.", "At a charge of −2 the defect can capture a hole from the valence-band top, which frees 1.90 eV. The atoms then move, by 3.1 amu^½ Å in mass-weighted distance, and give 0.92 eV to phonons, so the emission peaks at 0.98 eV. Of that relaxation, 0.31 eV is the correction for the cell's size, mostly for the ions' polarisation beyond it. The motion and its forces are only those within the cell. By the forces that set off that motion, the phonons' mean energy is 57 meV, and so the Huang–Rhys factor is 16. That makes the band 0.54 eV wide at half its height in the cold, and 0.60 eV at 300 K. The two states' parabolas cross 0.26 eV up, which is the classical barrier to capture without light. Any error in HSE06's gap passes into these energies. Stiff modes rule the phonons' mean energy, so the Huang–Rhys factor is a lower bound. This hybrid's light, as it's calculated here, wasn't checked against measurement.", "HSE06 often makes so wide a gap too narrow, by a few tenths of an eV or, in the widest, by over 2 eV, so levels may lie further from one edge or both than is given, and one just inside the true gap may be missed.", "The search can miss holes that are trapped on separate anions, and the hybrid was given a further start for them only where its notes say so, on one choice of atoms. So a state with several holes may lie lower than any here, by some tenths of an eV or more, which would move or add levels on the valence band's side."], "on DD-RSH-CAM": ["Our DFT code then relaxed the perfect cell and eight of the defect's structures in DD-RSH-CAM, on the same lattice. The perfect cell's atoms moved by up to 0.01 Å, which gained 0.12 eV, and the defect's structures were given the same moves beforehand. The valence-band top and the gap of 5.19 eV are DD-RSH-CAM's by our DFT code for the crystal's own cell, whose atoms were relaxed likewise, but on a k-mesh and with its symmetry kept. That widened the gap by 0.04 eV. DD-RSH-CAM's share of exact exchange falls from 100% at short range to 25% at long range, which is the inverse of the crystal's electronic permittivity, and is half way between at 0.3 Å.", "At each structure's end our DFT code searched for a lower electronic state, with the net spin free. The atoms were held in that search, so it can miss a state that is lower only once they have moved. At a charge of +2 it found a state 0.23 eV lower, with a net moment of 0.0 μB, which isn't counted, since the host's atoms take moments in it. At a charge of 0 the state that counts is that search's, with opposed moments and no net spin, and lies 0.56 eV below the state with no net spin from which the search began, which is part of its gain on relaxing.", "At a charge of 0 the defect was also relaxed from the structure and spin that it first had in HSE06, which gave no clearly lower state that it holds tightly.", "With r²SCAN, VASP also relaxed the states that are stable or nearly so in a larger supercell, of 234 atoms whose images lie 13.5 Å apart, and corrected them likewise. That changed their energies by −0.27 eV at 0, −0.40 eV at −1 and −0.45 eV at −2. One more state was run in that cell, but at a charge of +1, a carrier that was held in the first cell didn't stay localised there by our test, which can be too strict, so its energy is less sure. DD-RSH-CAM wasn't run in that cell, and its energies at those charges are given the same changes. A still larger cell might move a level by up to as much again, either way. Any other charge takes the change of the nearest one that was repeated without a trapped carrier. Where its own hole is spread and not trapped, that state takes the change of the one without it.", "As the Fermi level rises through the gap, the defect's charge goes from +1 to 0, then −1, then −2. (+1/0) lies 1.28 eV above the valence-band top and 3.91 eV below the conduction-band bottom. (0/−1) lies 2.19 eV above the valence-band top and 3.00 eV below the conduction-band bottom. (−1/−2) lies 2.83 eV above the valence-band top and 2.36 eV below the conduction-band bottom.", "Counting from the valence-band top, the study from r²SCAN's energies, in HSE06's gap of 3.8 eV, has (+1/0) at 0.79 eV; (0/−1) at 1.42 eV; (−1/−2) at 2.31 eV. That puts (+1/0) 2.96 eV, (0/−1) 2.34 eV and (−1/−2) 1.44 eV below HSE06's conduction-band bottom. Not all of that study's levels are settled.", "At a charge of −2, it has 6 O at 2.25 to 2.42 Å, where Ge had 6 O at 1.87 to 1.92 Å, and lies 0.4 Å off the site. At a charge of −1, with one unpaired electron and 65% of the atoms' spin on one O, it has 6 O at 2.16 to 2.44 Å, where Ge had 6 O at 1.87 to 1.92 Å, and lies 0.5 Å off the site. At a charge of 0, it has 6 O at 2.17 to 2.41 Å, where Ge had 6 O at 1.87 to 1.92 Å, and lies 0.5 Å off the site. At a charge of +1, with one unpaired electron and 76% of the atoms' spin on three O, it has 6 O at 2.19 to 2.36 Å, where Ge had 6 O at 1.87 to 1.92 Å, and lies 0.4 Å off the site.", "The defect's own relaxation in DD-RSH-CAM gained 0.99 eV at +2, 0.75 eV at +1, 0.97 eV at 0, 0.28 eV at −1 and 0.34 eV at −2.", "At a charge of −2 the defect can capture a hole from the valence-band top, which frees 2.83 eV. The atoms then move, by 2.9 amu^½ Å in mass-weighted distance, and give 1.13 eV to phonons, so the emission peaks at 1.70 eV. Of that relaxation, 0.32 eV is the correction for the cell's size, mostly for the ions' polarisation beyond it. The motion and its forces are only those within the cell. By the forces that set off that motion, the phonons' mean energy is 57 meV, and so the Huang–Rhys factor is 20. That makes the band 0.60 eV wide at half its height in the cold, and 0.67 eV at 300 K. The two states' parabolas cross 0.64 eV up, which is the classical barrier to capture without light. Any error in DD-RSH-CAM's gap passes into these energies. Stiff modes rule the phonons' mean energy, so the Huang–Rhys factor is a lower bound. This hybrid's light, as it's calculated here, wasn't checked against measurement.", "In our tests on oxides of Zn, Cd or main-group metals, DD-RSH-CAM's gap was usually wider than the measured one, in nine of them by 0.7 eV on average. So this gap may be too wide, and levels may lie nearer one edge or both than is given.", "The search can miss holes that are trapped on separate anions, and the hybrid was given a further start for them only where its notes say so, on one choice of atoms. So a state with several holes may lie lower than any here, by some tenths of an eV or more, which would move or add levels on the valence band's side."]}, "run_times": ["HSE06 single point, with a search for lower states, in our DFT code, 2 runs (96 atoms): 311 to 454 s each on 8 vCPUs (AMD EPYC).", "HSE06 relaxation, with a search for lower states, in our DFT code, 10 runs (96 atoms): 208 to 3,001 s each on 8 vCPUs (AMD EPYC, Intel Xeon).", "HSE06 band edges of the host in our DFT code (6 atoms): 5 s on 16 vCPUs (AMD EPYC).", "HSE06 relaxation of the host's own cell in our DFT code (6 atoms): 18 s on 8 vCPUs (AMD EPYC).", "HSE06 band edges of the host in our DFT code (6 atoms): 11 s on 8 vCPUs (AMD EPYC).", "DD-RSH-CAM single point, with a search for lower states, in our DFT code, 2 runs (96 atoms): 430 to 1,774 s each on 8 vCPUs (AMD EPYC).", "DD-RSH-CAM relaxation, with a search for lower states, in our DFT code, 9 runs (96 atoms): 293 to 7,088 s each on 8 vCPUs (AMD EPYC, Intel Xeon).", "DD-RSH-CAM band edges of the host in our DFT code (6 atoms): 8 s on 16 vCPUs (AMD EPYC).", "DD-RSH-CAM relaxation of the host's own cell in our DFT code (6 atoms): 23 s on 8 vCPUs (AMD EPYC).", "DD-RSH-CAM band edges of the host in our DFT code (6 atoms): 26 s on 8 vCPUs (AMD EPYC).", "HSE06 single point of a reference in our DFT code, 2 runs (1 to 2 atoms): 19 to 20 s each on 8 vCPUs (AMD EPYC).", "r²SCAN single point, with a search for lower states, in our DFT code, 5 runs (96 atoms): 49 to 196 s each on 8 vCPUs (AMD EPYC).", "r²SCAN single point of a reference in our DFT code, 2 runs (1 to 2 atoms): 2 to 4 s each on 8 vCPUs (AMD EPYC).", "G₀W₀ of the host in our DFT code (6 atoms): 15 s on 16 vCPUs (Intel Xeon).", "G₀W₀ of a doped supercell in our DFT code, 2 runs (96 atoms): 63 to 74 s each on 16 vCPUs (Intel Xeon)."]}